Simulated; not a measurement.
{"fragment": "CH2C(O)CHC(C)O", "formula": "C5H3O2", "face": "Mo(111)", "about": "Part of a network of reactions for the thermal atomic layer deposition of Mo on itself. The slab was cut from the crystal at rev-vdW-DF2's lattice (a = 3.149 Å), and is 9.7 Å thick, with its lowest 50% of atoms held. In rev-vdW-DF2 its surface energy is 8% above that of the lowest face that was tried, (110). In rev-vdW-DF2's tests of this slab with Cl, CO and an adatom, a finer k-mesh than the energies' moved an energy of adsorption by up to 0.03 eV (1.5%), a wider cell (where the site was the same) by 0.010 eV (0.6%), and more held layers by 0.06 eV (3.7%), where the percentages are of those energies' mean size.", "method": "Plane-wave PAW DFT. rev-vdW-DF2 made the structures and vibrations, from starts that learned potentials proposed, and r²SCAN+rVV10, optB88-vdW and RPBE are single points on those structures. optB88-vdW is close kin to rev-vdW-DF2, so their agreement shows little, and RPBE has no dispersion, so it binds large fragments too weakly. A star marks what is adsorbed. Each fragment is alone in its cell on a clean face, where a film that grows is crowded and rough. Energies are electronic, with no zero-point energy unless they say so. The slab is Mo84, with its lowest 42 atoms held, in a cell of 1.20 nm² by 25 Å, with a dipole correction. Its k-mesh is 2×2 shifted for structures and 3×3 shifted for energies, which are extrapolated from a Gaussian smearing of 0.2 eV. Each energy had a search for lower electronic states. rev-vdW-DF2's also tested for a magnet, and the other methods have spin only where it found one. Free molecules and solids were relaxed in rev-vdW-DF2 too, in cells and meshes of their own, and each method has one cutoff for them and the slab. Atoms count as bonded within 1.22 times the sum of their covalent radii plus 0.1 Å, and hollows of different stacking aren't told apart. Wavenumbers are with the slab held still, so by the reduced mass the stretch of a bond to one of its atoms is too low, by up to about half where that atom is much the lighter.", "search": "The learned potential PET-MAD relaxed 112 starts, which were made by docking it at random sites. It then tried 96 changes to the lowest. Another learned potential relaxed 144 more starts. DFT relaxed 5 of the proposed structures.", "known_errors": ["Against 9 binding energies of H, O and small molecules on Ru, Rh and Ir, derived from measurements, the mean absolute error was 0.33 eV (29% of the mean size) in rev-vdW-DF2, 0.49 (43%) in r²SCAN+rVV10, 0.33 (29%) in optB88-vdW and 0.29 (25%) in RPBE. In rev-vdW-DF2, all of them were too strong. RPBE's error is mostly that of NH₃ and two alkanes, which it binds too weakly or not at all. In rev-vdW-DF2, 7 differences between them of over 0.2 eV (0.61 on average) were 25% off, and 100% had the right sign. So rev-vdW-DF2 missed our pass mark (0.2 eV and 25%, with differences under 50% off and 85% right in sign). Trends between faces are barely tested. No measured case had a halogen, a precursor or a large ligand, or was on Mo or a compound.", "A random 75 early fragments were searched again, about three times as hard and from another seed. In rev-vdW-DF2 that found a state over 0.1 eV lower (3% of a mean formation energy) in 6 of them, by at most 0.8 eV. The larger ones among them had had about 50 to 65 starts on PET-MAD, where later ones have 112."], "first_starts_that_became_something_else_on_PET-MAD": {"cyclo[C(O)CCH2C(O)CH]*": 2, "CH2C(O)CHCCO*": 1, "CH2CCHC(C)O* + O*": 1, "cyclo[C(O)CCH(C(CH2)(O))]*": 1}, "formation_energy_eV": {"reaction": "5 CH4(g) + 2 H2O(g) → CH2C(O)CHC(C)O* + 10.5 H2(g)", "rev-vdW-DF2": 3.02, "r²SCAN+rVV10": 3.49, "optB88-vdW": 3.06, "RPBE": 5.49, "range": "2.47 eV, 66% of their mean size (0.47 eV without RPBE)", "signs": "agree"}, "in_rev-vdW-DF2": {"bonded": "C to 4 Mo; C to 2 Mo (×3); O to 2 Mo; C to 1 Mo; O to 1 Mo", "bonds_to_the_slab_Å": {"C1–Mo(s)": [2.1, 2.16, 2.19, 2.3], "C2–Mo(s)": [2.62, 2.65], "O3–Mo(s)": [2.18, 2.22], "C4–Mo(s)": [2.29], "C6–Mo(s)": [2.4, 2.44], "C7–Mo(s)": [2.36, 2.38], "O10–Mo(s)": [1.95]}, "own_bonds_Å": {"C1–C2": 1.45, "C2–O3": 1.38, "C2–C4": 1.43, "C4–C6": 1.49, "C6–C7": 1.46, "C6–O10": 1.37}, "bader_charge_e": -2.63, "bader_charges_e": {"C1": -0.92, "C2": 0.45, "O3": -1.1, "C4": -0.2, "C6": 0.4, "C7": -0.35, "O10": -1.01}, "work_function_eV": {"clean": 4.27, "with_it": 4.31}, "d_band_centre_of_the_bonded_atoms_when_clean_eV": -0.16, "largest_move_of_a_slab_atom_Å": 0.28, "wavenumbers_cm-1": "152 189 234 271 293 310 379 395 401 441 500 528 563 577 628 657 703 811 900 928 978 1065 1179 1183 1245 1332 1358 2863 2976 2981", "poses_and_their_eV_above_it_on_the_structures_mesh": [["C to 4 Mo; C to 2 Mo (×3); O to 2 Mo; C to 1 Mo; O to 1 Mo", 0.0], ["C to 4 Mo; C to 2 Mo (×2); O to 2 Mo (×2); C to 1 Mo (×2)", 0.19], ["C to 4 Mo; C to 2 Mo; O to 2 Mo (×2); C to 1 Mo (×3)", 0.55]], "structure_Å": "C1 0.00 0.00 0.44; C2 -1.08 -0.62 1.17; O3 -2.20 0.16 1.33; C4 -0.97 -1.90 1.80; H5 -1.58 -2.11 2.69; C6 0.38 -2.53 1.69; C7 0.50 -3.98 1.63; H8 -0.38 -4.51 2.04; H9 1.46 -4.32 2.07; O10 1.48 -1.81 2.08; Mo(s) -0.58 -0.74 -1.51; Mo(s) 1.16 1.34 -0.69; Mo(s) -1.44 1.75 0.04; Mo(s) 1.84 -1.19 0.27; Mo(s) -2.23 -2.69 0.05; Mo(s) -3.20 -0.22 -0.62; Mo(s) 0.32 -3.25 -0.60; Mo(s) 1.10 -5.65 0.05"}, "run_times": ["a search for a fragment's poses with the learned potential PET-MAD (94 atoms): 601 s on 16 vCPUs (Intel Xeon).", "relaxations with a learned potential, and not DFT (94 atoms): 31 s on one shared H100.", "rev-vdW-DF2 relaxation of a slab, 6 runs (84 to 94 atoms): 71 to 616 s each on 16 vCPUs (AMD EPYC, Intel Xeon).", "rev-vdW-DF2 single point on a slab, with a search for lower electronic states, 3 runs (84 to 94 atoms): 55 to 929 s each on 16 vCPUs (AMD EPYC, Intel Xeon).", "r²SCAN+rVV10 single point on a slab, with a search for lower electronic states, 2 runs (84 to 94 atoms): 183 to 563 s each on 16 vCPUs (AMD EPYC, Intel Xeon).", "optB88-vdW single point on a slab, with a search for lower electronic states, 2 runs (84 to 94 atoms): 81 to 108 s each on 16 vCPUs (Intel Xeon).", "RPBE single point on a slab, with a search for lower electronic states, 2 runs (84 to 94 atoms): 85 to 168 s each on 16 vCPUs (Intel Xeon).", "rev-vdW-DF2 force constants of an adsorbate by finite differences in the DFT code, 2 runs (94 atoms): 790 to 872 s each on 16 vCPUs (AMD EPYC, Intel Xeon)."]}